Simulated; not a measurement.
{"what": "The passage of one Co atom through monolayer h-BN with a single N vacancy.", "series": ["Metals through monolayer h-BN with a single N vacancy (the metal changes)", "Co through openings in monolayer h-BN (the opening changes)"], "method": "Plane-wave PAW DFT in our DFT code, with a smooth cutoff about 510 eV, Gaussian smearing of 0.01 eV, a dipole correction and a search for lower electronic states at each minimum and top. Structures, and every value that names no other method, are from r²SCAN+rVV10 on Γ alone, at its own lattice constant. The values of HSE06+rVV10, rev-vdW-DF2, RPBE are single points at those structures, and not their own minima or saddles. HSE06's rVV10 has our DFT code's own fitted damping. RPBE has no dispersion. The periodic cell is neutral, with one guest, and the sheet free-standing, with no substrate, metal film or field. Energies are static, with no zero-point or thermal terms, and with collinear spin and no spin–orbit coupling.", "search": "The learned potential PET-MAD-S 1.6 proposed the structures: it dropped the atom on up to ten spots of each face (or of one, where they're alike) and put it at 16 random places in the sheet, all within 2.3 Å of the defect's middle, and relaxed 13 ways through, of which 1 had its minima relaxed in DFT. The minima and tops given here were then relaxed in r²SCAN+rVV10, with every atom free and the cell fixed, the tops by a climbing elastic band. The atom was also dropped into the widest channel in r²SCAN+rVV10 itself. The path is the lowest over all those hops, which may be joined through copies by symmetry. Hops that looked far lower than the highest weren't climbed. No path was tried on which the atom stays behind in place of one of the sheet's, so a lower route may exist.", "lab_check": "The barriers are unchecked, as we found no measured one for a metal's passage through a known opening. Against related measurements, mostly on supported sheets or bulk crystals, r²SCAN+rVV10 missed two of our marks. Taking a top under the free atom's energy plus 0.3 eV as passable, it gave 4 of 5 reported outcomes (3 of them inferred with DFT's help), but not the only one that was blocked, Au at bilayer silica. For K on graphene it gave a binding 46% (0.46 eV) stronger, and a height just over 7% lower, than those on graphite, against marks of 25% and 7%. It met our marks on 6 bond lengths in graphene's holes (1.2% off on average; 4 are EXAFS fits of N-doped carbon powders) and on adatoms' sites and magnetism (5 of 6 right, but not Co's site).", "known_errors": "The search can miss a lower path or minimum. A second one, with other random starts and twice the effort, moved 5 of 58 random cases' barriers by over 0.1 eV: one down by 0.4 eV (53%), and four up by 8 to 14%. Another learned potential led DFT to a barrier over 0.1 eV lower in 2 of 27 (by 4 to 5%), and to such a deeper minimum in 1 of 28 (by 7% of its binding). Cells about twice as large moved 10 barriers by 0.05 eV on average (1.5% of their mean, but 45% of the smallest), and their binding energies by up to 7%, though the cases that depend most on the k-mesh weren't among them. In 4 cases VASP, on the same structures, differed by up to 0.02 eV in the barrier (at most 8%) and up to 0.13 eV in the binding energy (29% of that one).", "definitions": "A minimum counts if the guest has pulled none of the sheet's atoms from its place and lies within 3.1 Å of the defect's axis, or else only where no other was found. A landing is the lowest such one that an atom dropped from that side relaxed into, which can lie within the sheet, or at which the proposed paths stopped at over 0.5 Å from the middle on that side, if the way from there has the same top. A barrier is the path's top over that landing, so it leaves out the energy to get away again afterwards. The binding energy is the free atom's and the empty sheet's, less that of the deepest minimum that counts, which needn't lie on the path. A height is over the sheet's middle plane, as that lies about the atom. The solid metal is hcp Co.", "empty_sheet": {"cell": "B36N35", "unstrained_lattice_constant_A": 2.499, "faces_are_alike": false, "widest_straight_channel_radius_to_the_nuclei_A": 1.39, "buckling_A": 0.49, "cell_moment_muB": {"r²SCAN+rVV10": 1.0, "HSE06+rVV10": 1.0, "rev-vdW-DF2": 1.0, "RPBE": 1.0}, "highest_filled_and_lowest_empty_level_from_the_upper_vacuum_eV": {"r²SCAN+rVV10": [-3.67, -2.22], "HSE06+rVV10": [-3.92, -2.13]}, "about": "This is the lowest form that was found from starts near the plain cut. One whose atoms have hopped to other sites could be lower.", "largest_move_as_the_opening_relaxed_A": 0.35}, "free_atom_moment_muB": {"r²SCAN+rVV10": 3.0, "HSE06+rVV10": 3.0, "rev-vdW-DF2": 3.0, "RPBE": 3.0}, "outcome": "In r²SCAN+rVV10 the opening holds the atom 4.2 eV more tightly than the perfect sheet does, so getting away costs more than passing.", "energies": {"barrier_from_above_eV": {"r²SCAN+rVV10": 3.16, "HSE06+rVV10": 3.35, "rev-vdW-DF2": 3.04, "RPBE": 3.27}, "barrier_from_below_eV": {"r²SCAN+rVV10": 3.16, "HSE06+rVV10": 3.36, "rev-vdW-DF2": 3.04, "RPBE": 3.27}, "binding_energy_eV": {"r²SCAN+rVV10": 4.91, "HSE06+rVV10": 3.8, "rev-vdW-DF2": 5.49, "RPBE": 4.6}, "top_over_the_free_atom_eV": {"r²SCAN+rVV10": -1.76, "HSE06+rVV10": -0.44, "rev-vdW-DF2": -2.45, "RPBE": -1.33}, "deepest_minimum_over_the_solid_metal_eV": {"r²SCAN+rVV10": -0.02}, "top_over_the_solid_metal_eV": {"r²SCAN+rVV10": 3.14}, "deepest_minimum_over_an_adatom_on_the_perfect_sheet_eV": {"r²SCAN+rVV10": -4.16, "HSE06+rVV10": -3.53, "rev-vdW-DF2": -4.93, "RPBE": -4.59}, "top_over_an_adatom_on_the_perfect_sheet_eV": {"r²SCAN+rVV10": -1.0, "HSE06+rVV10": -0.18, "rev-vdW-DF2": -1.89, "RPBE": -1.33}}, "agreement": {"barrier_from_above": "The 4 functionals span 0.31 eV (10% of r²SCAN+rVV10's value), and agree on the sign.", "binding_energy": "The 4 functionals span 1.69 eV (34% of r²SCAN+rVV10's value), and agree on the sign.", "top_over_the_free_atom": "The 4 functionals span 2.01 eV (114% of r²SCAN+rVV10's value), and agree on the sign."}, "rates": {"about": "log₁₀ of the passages a second of an atom at the upper landing, by Arrhenius's law with an assumed, and not calculated, attempt frequency of 10¹³ per second. It leaves out getting away on the far side, and the atom's leaving by easier ways.", "at_100_C": {"r²SCAN+rVV10": -29.7, "HSE06+rVV10": -32.2, "rev-vdW-DF2": -28.1, "RPBE": -31.2, "spread_in_decades": 4.2}, "at_400_C": {"r²SCAN+rVV10": -10.7, "HSE06+rVV10": -12.1, "rev-vdW-DF2": -9.8, "RPBE": -11.5, "spread_in_decades": 2.3}}, "landing_from_above": {"height_A": 1.27, "nearest_neighbours_A": {"B": [1.84, 1.84, 1.84]}, "guest_hirshfeld_moment_muB": 0.0, "guest_bader_charge_e": -0.38, "largest_move_of_a_sheet_atom_A": 0.87, "cell_moment_muB": {"r²SCAN+rVV10": 0.0, "HSE06+rVV10": 0.0, "rev-vdW-DF2": 0.0, "RPBE": 0.0}, "highest_filled_and_lowest_empty_level_from_the_upper_vacuum_eV": {"r²SCAN+rVV10": [-4.51, -2.34], "HSE06+rVV10": [-5.5, -2.12]}}, "landing_from_below": {"height_A": -1.27, "nearest_neighbours_A": {"B": [1.84, 1.84, 1.84]}, "guest_hirshfeld_moment_muB": 0.0, "guest_bader_charge_e": -0.38, "largest_move_of_a_sheet_atom_A": 0.68, "cell_moment_muB": {"r²SCAN+rVV10": 0.0, "HSE06+rVV10": 0.0, "rev-vdW-DF2": 0.0, "RPBE": 0.0}, "highest_filled_and_lowest_empty_level_from_the_upper_vacuum_eV": {"r²SCAN+rVV10": [-4.83, -2.66], "HSE06+rVV10": [-5.84, -2.46]}}, "top_of_the_path": {"height_A": -0.27, "nearest_neighbours_A": {"B": [1.73, 1.73, 1.73]}, "guest_hirshfeld_moment_muB": 0.0, "guest_bader_charge_e": -0.89, "largest_move_of_a_sheet_atom_A": 0.94, "cell_moment_muB": {"r²SCAN+rVV10": 0.0, "HSE06+rVV10": 0.0, "rev-vdW-DF2": 0.0, "RPBE": 0.0}, "highest_filled_and_lowest_empty_level_from_the_upper_vacuum_eV": {"r²SCAN+rVV10": [-3.58, -2.11], "HSE06+rVV10": [-4.37, -1.85]}, "energy_of_bending_the_sheet_alone_eV": 3.11}, "path": {"about": "From above to below, in r²SCAN+rVV10. Energies count from the landing from above, and the images' include the smearing's entropy.", "steps": [{"minimum_eV": 0.0, "height_A": 1.27, "nearest_neighbours_A": {"B": [1.84, 1.84, 1.84]}}, {"hop": "climbed", "top_eV": 3.16, "images_height_A": [1.27, 1.19, 0.99, -0.27, -1.09, -1.27], "images_eV": [0.0, 0.24, 0.84, 3.16, 0.31, 0.0], "images_cell_moment_muB": [0, 0, 0, 0, 0, 0]}, {"minimum_eV": 0.0, "height_A": -1.27, "nearest_neighbours_A": {"B": [1.84, 1.84, 1.84]}}], "crosses_this_far_from_the_axis_A": 0.0}, "structures": {"about": "Cartesian positions in Å, from r²SCAN+rVV10, of the guest and of 24 of the sheet's atoms about its way.", "cell": [[14.996, 0.0, 0.0], [-7.498, 12.987, 0.0], [0.0, 0.0, 14.0]], "empty": ["B -1.09 0.70 0.12", "B -2.47 2.87 -0.01", "N -1.21 2.15 -0.03", "B 1.24 -3.60 -0.13", "B 0.00 -1.43 -0.35", "N 1.23 -2.14 -0.17", "B 1.09 0.70 0.12", "N 2.39 0.00 0.14", "B 0.00 2.91 -0.05", "N 1.21 2.15 -0.03", "N 0.00 4.34 -0.08", "B 2.47 -1.44 0.01", "N 3.73 -2.16 0.04", "B 3.68 0.71 0.12", "B 2.47 2.87 -0.01", "N 3.72 2.15 0.07", "N -3.73 -2.16 0.03", "B -3.68 0.71 0.12", "N -2.39 0.00 0.14", "N -3.72 2.15 0.07", "B -1.24 -3.60 -0.13", "N 0.00 -4.33 -0.15", "B -2.47 -1.44 0.00", "N -1.23 -2.14 -0.17"], "landing_from_above": ["Co 0.01 0.00 1.57", "B -1.31 0.76 0.53", "B -2.50 2.89 0.07", "N -1.26 2.18 0.24", "B 1.25 -3.61 0.06", "B 0.00 -1.51 0.52", "N 1.26 -2.18 0.23", "B 1.31 0.76 0.52", "N 2.52 0.00 0.22", "B 0.00 2.89 0.17", "N 1.26 2.18 0.23", "N 0.00 4.33 0.01", "B 2.50 -1.45 0.16", "N 3.75 -2.16 0.00", "B 3.76 0.72 0.05", "B 2.50 2.89 0.05", "N 3.75 2.17 0.02", "N -3.75 -2.16 0.03", "B -3.76 0.72 0.08", "N -2.52 0.00 0.25", "N -3.75 2.17 0.04", "B -1.25 -3.61 0.07", "N 0.00 -4.33 0.02", "B -2.50 -1.45 0.19", "N -1.26 -2.18 0.24"], "landing_from_below": ["Co 0.00 0.00 -1.56", "B -1.31 0.76 -0.51", "B -2.50 2.89 -0.05", "N -1.26 2.18 -0.22", "B 1.25 -3.61 -0.05", "B 0.00 -1.51 -0.51", "N 1.26 -2.18 -0.22", "B 1.31 0.76 -0.52", "N 2.52 0.00 -0.23", "B 0.00 2.89 -0.17", "N 1.26 2.18 -0.24", "N 0.00 4.33 -0.01", "B 2.50 -1.45 -0.17", "N 3.75 -2.16 -0.01", "B 3.76 0.72 -0.07", "B 2.50 2.89 -0.07", "N 3.75 2.17 -0.04", "N -3.75 -2.16 0.00", "B -3.76 0.72 -0.05", "N -2.52 0.00 -0.22", "N -3.75 2.17 -0.02", "B -1.25 -3.61 -0.05", "N 0.00 -4.33 -0.02", "B -2.50 -1.45 -0.15", "N -1.26 -2.18 -0.22"], "top_of_the_path": ["Co 0.00 0.00 -0.75", "B -1.50 0.87 -0.71", "B -2.54 2.94 -0.15", "N -1.31 2.26 -0.47", "B 1.27 -3.66 -0.16", "B 0.00 -1.73 -0.72", "N 1.31 -2.26 -0.48", "B 1.50 0.87 -0.71", "N 2.61 0.00 -0.48", "B 0.00 2.93 -0.37", "N 1.31 2.26 -0.47", "N 0.00 4.34 -0.08", "B 2.53 -1.46 -0.37", "N 3.76 -2.17 -0.08", "B 3.81 0.73 -0.15", "B 2.54 2.94 -0.15", "N 3.77 2.18 -0.06", "N -3.76 -2.17 -0.08", "B -3.81 0.73 -0.15", "N -2.61 0.00 -0.47", "N -3.77 2.18 -0.06", "B -1.27 -3.66 -0.16", "N 0.00 -4.35 -0.06", "B -2.53 -1.46 -0.37", "N -1.31 -2.26 -0.48"]}, "run_times": ["relaxation with r²SCAN+rVV10 in our DFT code (2 atoms): 4 s on 8 vCPUs (AMD EPYC).", "starting structures, relaxed by the learned potential PET-MAD-S 1.6 (71 atoms): 65 s on 4 vCPUs (AMD EPYC).", "r²SCAN+rVV10 relaxations in our DFT code, with searches for lower electronic states, 19 runs (71 to 72 atoms): 63 to 261 s each on 16 vCPUs (AMD EPYC).", "a search for resting places and paths, by the learned potential PET-MAD-S 1.6 (72 atoms): 346 s on 8 vCPUs (Intel Xeon).", "r²SCAN+rVV10 climbing elastic band in our DFT code, with a search for lower electronic states at its top (72 atoms): 171 s on 16 vCPUs (AMD EPYC).", "single points in our DFT code, with searches for lower electronic states, by r²SCAN+rVV10, rev-vdW-DF2, RPBE, 5 runs (1 to 72 atoms): 79 to 174 s each on 16 vCPUs (AMD EPYC).", "HSE06+rVV10 single point in our DFT code, started from r²SCAN+rVV10's, with searches for lower electronic states, 5 runs (1 to 72 atoms): 21 to 36 s each on one H200.", "single points in our DFT code, with searches for lower electronic states, by r²SCAN+rVV10 (71 atoms): 102 s on 16 vCPUs (AMD EPYC).", "r²SCAN+rVV10 relaxation of the solid metal in our DFT code (2 atoms): 12 s on 8 vCPUs (AMD EPYC)."]}